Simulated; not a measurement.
{"formula": "HfCrGe", "space_group": "Pnma", "property": "electric field gradients and quadrupole couplings", "method": {"name": "r²SCAN", "program": "dft", "known_error": "In our tests on 74 crystals, none a known magnet or with a U, 83 quadrupole couplings lay typically 10% from the measured ones, but small ones can be far off, and in four salts with nearly degenerate d orbitals Fe's Mössbauer splittings were mostly 1.6 to 3 times too large."}, "notes": ["The gradients are for atoms at rest. Vzz is the tensor's principal value of largest size. A coupling is the size of eQVzz/h, for the isotope's tabulated quadrupole moment Q (Stone, IAEA, INDC(NDS)-0833, 2021).", "Spin–orbit coupling is left out, which can move the gradients at and beside Hf. In our tests it moved some heavy elements' by next to nothing, and Bi's in Bi₂Se₃ by over half.", "The gradients are those of the magnetic state, whose order, uneven filling of the orbitals or slight distortion can give a site a gradient or an asymmetry that the structure's symmetry forbids. Where it makes a site's atoms differ, the largest is given. An NQR line leaves out the hyperfine field of that order, which would split it.", "The remaining notes are on the crystal's structure and ground state.", "r²SCAN puts the magnetic metals Cr, Fe and Co too low in energy beside many of their compounds, so one that has been made can seem unstable, most of all where that element is among its competing phases.", "r²SCAN can give a metal moments that are too large, or that the real one lacks, and can choose the wrong order.", "r²SCAN's large moments on Cr made several metals' volumes over 5% too large in our tests."], "caution": "Some of these results are doubtful; see the notes after them.", "values": {"sites": {"Hf": {"Vzz_1e21_V_per_m2": 2.41, "asymmetry": 0.86, "isotope": "177Hf", "quadrupole_coupling_size_MHz": 196, "highest_NQR_line_MHz": 38.7}, "Cr": {"Vzz_1e21_V_per_m2": -0.67, "asymmetry": 0.16, "Vzz_axis": "at 79° to its shortest bond (to Ge)", "isotope": "53Cr", "quadrupole_coupling_size_MHz": 2.44, "highest_NQR_line_MHz": 1.23}, "Ge": {"Vzz_1e21_V_per_m2": -1.72, "asymmetry": 0.89, "isotope": "73Ge", "quadrupole_coupling_size_MHz": 8.15, "highest_NQR_line_MHz": 1.27}}}, "structure": {"cell": {"a": 6.71, "b": 3.737, "c": 7.973}, "sites": [["Hf", "4c", 0.036, 0.25, 0.1695], ["Cr", "4c", 0.1304, 0.25, 0.5581], ["Ge", "4c", 0.2587, 0.25, 0.8621]], "relaxed_in": "r²SCAN", "starting_structure": "a calculated one from the Alexandria database"}, "ground_state": {"method": "r²SCAN", "program": "dft", "energy_above_hull_meV_per_atom": 12, "magnetic_order": "antiferromagnetic"}, "notes_on_the_results": {"notes": ["By Löwdin's projections, Cr's d orbitals hold 5.05 electrons, and dxy + dx²−y² − (dxz + dyz)/2 − dz² is +0.03, with z along the axis of Vzz. These counts move charge from anions to cations, so they compare only between sites with like neighbours, and to about 0.03 electron. A positive imbalance makes Vzz more positive, but uneven p orbitals, which aren't counted, often outweigh it.", "At Hf and Ge, a coarser mesh of k-points may change the gradient by up to a quarter, or by 0.04 × 10²¹ V/m² where it is small.", "Where the asymmetry is near 1, Vzz's sign and axis say little.", "The remaining notes are on the crystal's structure and ground state.", "The crystal lies 12 meV per atom above another structure of this formula, one from our own calculations in space group I4/mmm."]}, "run_times": {"this_property": ["r²SCAN single point with electric field gradients, 2 runs (12 atoms, spin-polarised): 77 s (440 k-points) and 3.6 min (924 k-points) on 16 vCPUs.", "r²SCAN single point (12 atoms, 440 k-points, spin-polarised): 48 s on 16 vCPUs (AMD EPYC).", "Together these used 91 vCPU-minutes."]}}